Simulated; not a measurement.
{"what": "The passage of one HF molecule from the gas through monolayer h-BN with a four-atom hole (one N and its three neighbours) whose 6 rim atoms each carry one H.", "series": ["Gases through monolayer h-BN with a four-atom hole (one N and its three neighbours) whose 6 rim atoms each carry one H (the gas changes)", "HF through openings in monolayer h-BN (the opening changes)"], "method": "Plane-wave PAW DFT in VASP 6.6.1, with Gaussian smearing of 0.01 eV, and a correction of the energy for the cell's dipole. Structures, and every value that names no other method, are from r²SCAN+rVV10 on Γ alone, at its own lattice constant. Structures, paths and vibrations are on quicker settings (450 eV, coarser grids and softer datasets), and the values under energies are single points at 500 eV. At each minimum and top the next lower total moment was tried too. So was the next higher, if the free guest and the empty sheet have that much, if moments were opposed, or if the gap for turning a spin was under 1.2 eV. Where a low-lying state had two or more unpaired electrons on separate atoms, one start with those opposed was tried as well. The values of HSE06+D3(BJ), rev-vdW-DF2, RPBE+D3(0) are single points at those structures, from r²SCAN+rVV10's lowest spin state and any of another total within 0.4 eV, and not their own minima or saddles. D3 is added by the library dftd3, with no three-body term. The periodic cell is neutral, with one guest, and the sheet free-standing, with no substrate or field. Spin is collinear, with no spin–orbit coupling. Energies are static, with no zero-point or thermal terms, except where they say so.", "search": "The learned potential PET-MAD-S 1.6 proposed the structures. It relaxed the gas from 36 random places and turns within the sheet, each at a fixed height and within 2.7 Å of the defect's middle, and from ten above it. From 4 of the lowest of those in which the gas and the sheet stayed whole, it pulled the gas out to both sides, which gave 4 whole ways through. r²SCAN+rVV10 followed the lowest 2 unlike ones from end to end, by our own optimiser: each image was relaxed across the path, with a spring to its proposed place, and the saddles of any highest humps were then converged with no spring. A saddle's order was tested only in the gas's own vibrations. Minima were relaxed in r²SCAN+rVV10 with every atom free and the cell fixed. No way was tried on which the gas comes out in pieces or changes atoms with the sheet, and reactions weren't searched for, so a lower route or minimum may exist.", "lab_check": "This kind missed four of its five marks against measurements, in r²SCAN+rVV10, one of them only for want of two rates. The barriers out of bilayer silica's cage for Ar, Kr and Xe are 1% under, 11% over and 22% over those that we infer from release temperatures on Ru (Zhong et al., Adv. Funct. Mater. 29, 1806583), so their rise from Ar to Xe is 57% too steep. Ten wells on graphene are 19% deeper in all than values scaled from graphite's, and neon's twice as deep. Three wells' heights are within 4%. Of twelve measured limits on rates through perfect sheets, ten are met, and for two we have no rate. We found no measured barrier for a known vacancy, boundary or hole, so those are unchecked.", "known_errors": "The search can miss a lower path or minimum. Eight random cases were searched again, harder and from another seed: seven gave the same within 2 meV, and one a top 16% higher. In cells 1.8 times as large, three cases on graphene and h-BN had tops and wells within 7%. The other functionals are at the main one's lattice constant, so part of their spread is strain. In graphene and h-BN, RPBE gains about 0.8 eV for each Å by which the sheet's bonds lengthen in all, which can be most of a low barrier, and rev-vdW-DF2 a third of that. On the chalcogenides that turns the relaxations' noise into up to 0.01 eV, or all of helium's well. ", "definitions": "Energies count from the free, relaxed gas and the empty sheet, unless they say otherwise. The path runs from above the sheet to below it. A height is that of the gas's centre of mass over the sheet's middle plane, as that lies about the opening. A well is a minimum in which the gas is whole, and none of its atoms lies within 1.2 times their covalent radii's sum of one of the sheet's. A minimum that fails that test counts as bonded, but for a noble gas's. The energy that is simply called the well's is that of the lowest before the path's first hump, or where the faces are alike, of any deeper one after its last, whose mirror image would come first. One within the opening is any between the first and last humps, and can lie outside the sheet. The contacts are the shortest, and the tightest for the atoms' covalent radii, and needn't be whole shells. An element's widening is the mean move, away from the gas and within the sheet's plane, of its atom that is nearest to the gas and any up to 0.3 Å further. A tilt is the angle of the line from its F to its H from the upward normal.", "empty_sheet": {"cell": "B33N35H6", "lattice_constant_A": 2.498, "faces_are_alike": true, "widest_straight_channel_radius_to_the_nuclei_A": 1.78, "buckling_A": 1.87, "cell_moment_muB": 0, "gap_between_the_cells_levels_at_Γ_eV": {"r²SCAN+rVV10": 4.97, "HSE06+D3(BJ)": 5.49}, "about": "It was relaxed from the lowest form that an earlier search, in our DFT code, had found from starts near the plain cut. One whose atoms have hopped to other sites could be lower.", "largest_move_as_the_opening_relaxed_A": 1.53}, "free_gas": {"bonds_A": ["F–H 0.928"], "moment_muB": 0}, "energies": {"top_over_the_free_gas_eV": {"r²SCAN+rVV10": 0.034, "HSE06+D3(BJ)": 0.219, "rev-vdW-DF2": 0.127, "RPBE+D3(0)": 0.193}, "well_over_the_free_gas_eV": {"r²SCAN+rVV10": -0.4, "HSE06+D3(BJ)": -0.3, "rev-vdW-DF2": -0.35, "RPBE+D3(0)": -0.33}, "top_over_the_well_eV": {"r²SCAN+rVV10": 0.44, "HSE06+D3(BJ)": 0.52, "rev-vdW-DF2": 0.48, "RPBE+D3(0)": 0.52}}, "agreement": {"top_over_the_free_gas": "The 4 functionals span 0.18 eV (544% of r²SCAN+rVV10's value), and agree on the sign.", "well_over_the_free_gas": "The 4 functionals span 0.10 eV (25% of r²SCAN+rVV10's value), and agree on the sign.", "note": "At the top the sheet's bonds are 0.15 Å longer in all than when it is empty. By a fit across our cases, that alone lowers RPBE+D3(0)'s value by about 0.1 eV, as the sheet isn't at its own lattice constant, so the spread here isn't that of the fully relaxed methods."}, "the_gas's_vibrations_per_cm": {"about": "Harmonic, with the sheet held still, and negative where imaginary. Those under about 100 are within the noise.", "free": [4121], "at_the_top": [216, 318, 996, 1147, 2553], "along_the_path": -42}, "what_zero_point_energy_would_add_to_the_top_eV": 0.069, "rates": {"about": "Passages a second through one opening, from the gas at 1 bar, by harmonic transition-state theory with no tunnelling: the prefactor times exp(−top/kT). The prefactor has the ideal gas's free energy, and its vibrations and zero-point energy, free and at the top, with the sheet held still and soft or imaginary modes taken as at least 50 cm⁻¹. It counts one saddle, however many alike there are, and assumes that the opening is empty, so it's rough, by a factor of ten or more. A method whose rate would exceed that at which the gas arrives at the channel is left out.", "at_25_C": {"the_gas's_entropy_J_per_mol_K": 174, "log10_of_arrivals_per_s": 8.5, "log10_of_the_prefactor_per_s": 4.4, "log10_of_the_rate_per_s": {"r²SCAN+rVV10": 3.8, "HSE06+D3(BJ)": 0.7, "rev-vdW-DF2": 2.2, "RPBE+D3(0)": 1.1}, "spread_in_decades": 3.1}, "at_400_C": {"the_gas's_entropy_J_per_mol_K": 198, "log10_of_arrivals_per_s": 8.4, "log10_of_the_prefactor_per_s": 4.7, "log10_of_the_rate_per_s": {"r²SCAN+rVV10": 4.4, "HSE06+D3(BJ)": 3.0, "rev-vdW-DF2": 3.7, "RPBE+D3(0)": 3.2}, "spread_in_decades": 1.4}}, "well_before_the_top": {"height_A": 1.51, "from_the_axis_A": 1.07, "tilt_degrees": 132, "own_bonds_A": ["F–H 0.971"], "closest_contacts_A": ["H to N 1.72", "H to B 2.16"], "bader_charge_e": -0.07, "largest_move_of_a_sheet_atom_A": 0.3, "cell_moment_muB": 0, "gap_between_the_cells_levels_at_Γ_eV": {"r²SCAN+rVV10": 5.11, "HSE06+D3(BJ)": 5.61}}, "top_of_the_path": {"height_A": -0.41, "from_the_axis_A": 0.24, "tilt_degrees": 91, "own_bonds_A": ["F–H 1.001"], "closest_contacts_A": ["H to N 1.53"], "bader_charge_e": -0.1, "widening_A": {"N": 0.02}, "largest_move_of_a_sheet_atom_A": 0.93, "cell_moment_muB": 0, "gap_between_the_cells_levels_at_Γ_eV": {"r²SCAN+rVV10": 4.99, "HSE06+D3(BJ)": 5.51}, "energy_of_deforming_the_sheet_alone_eV": 0.55}, "path": {"about": "In r²SCAN+rVV10 on the quicker settings, with the smearing's entropy. Here energies count from the first image, in which the gas is already near the sheet, at about -0.04 eV from the free gas. The images include the saddles that were climbed. The others are only roughly relaxed, on springs, and can lie a few per cent over those. Of two humps that mirror each other only one was climbed.", "images_height_A": [4.29, 3.74, 3.2, 2.7, 2.37, 1.99, 1.62, 1.27, 0.81, 0.3, -0.41, -0.81, -0.92, -1.29, -1.64, -1.95, -2.35, -2.72, -3.17, -3.72, -4.27], "images_eV": [0.0, -0.03, -0.07, -0.13, -0.2, -0.34, -0.39, -0.37, -0.24, -0.07, 0.02, 0.01, -0.21, -0.37, -0.39, -0.35, -0.25, -0.14, -0.09, -0.04, 0.0], "images_tilt_degrees": [85, 84, 84, 91, 124, 149, 136, 125, 118, 108, 91, 80, 62, 55, 44, 29, 29, 69, 88, 86, 87], "saddles": [{"height_A": -0.41, "eV": 0.02}], "other_paths_tops_eV": [0.21]}, "structures": {"about": "Cartesian positions in Å, from r²SCAN+rVV10, of the guest and then of 24 of the sheet's atoms about its way.", "cell": [[14.99, 0.0, 0.0], [-7.495, 12.982, 0.0], [0.0, 0.0, 14.0]], "empty": ["B -2.49 2.89 -0.25", "N -1.26 2.26 -0.65", "B 1.25 -3.62 0.21", "N 1.31 -2.20 0.04", "N 2.56 -0.04 -0.02", "B 0.00 2.96 -0.66", "N 1.26 2.32 -0.93", "N 0.00 4.36 -0.33", "B 2.53 -1.46 0.01", "B 3.76 0.72 -0.21", "B 2.51 2.92 -0.55", "N -3.77 -2.18 0.33", "B -3.75 0.71 0.25", "N -2.59 -0.04 0.66", "N -3.71 2.14 0.00", "B -1.27 -3.64 0.55", "B -2.56 -1.48 0.67", "N -1.39 -2.25 0.94", "H -0.58 -1.80 1.33", "H -1.76 0.47 0.91", "H -1.29 1.28 -0.89", "H 1.27 1.39 -1.31", "H 1.70 0.47 0.15", "H 0.45 -1.71 -0.14"], "well_before_the_top": ["F -0.01 1.04 1.64", "H -0.44 1.62 0.99", "B -2.49 2.88 -0.13", "N -1.21 2.22 -0.42", "B 1.25 -3.61 0.28", "N 1.32 -2.18 0.20", "N 2.57 -0.02 0.12", "B 0.02 2.95 -0.65", "N 1.26 2.31 -0.93", "N 0.01 4.36 -0.41", "B 2.54 -1.45 0.12", "B 3.76 0.73 -0.15", "B 2.52 2.92 -0.57", "N -3.78 -2.19 0.27", "B -3.76 0.70 0.33", "N -2.64 -0.07 0.78", "N -3.71 2.15 0.10", "B -1.29 -3.64 0.57", "B -2.60 -1.50 0.71", "N -1.43 -2.27 1.00", "H -0.65 -1.82 1.46", "H -1.83 0.39 1.18", "H -1.28 1.26 -0.73", "H 1.27 1.32 -1.14", "H 1.74 0.46 0.44", "H 0.46 -1.67 0.10"], "top_of_the_path": ["F -0.20 0.05 -0.44", "H -0.72 0.91 -0.45", "B -2.50 2.89 -0.29", "N -1.27 2.27 -0.85", "B 1.26 -3.62 0.24", "N 1.32 -2.22 0.02", "N 2.57 -0.05 -0.14", "B 0.02 3.00 -0.81", "N 1.27 2.38 -1.09", "N 0.01 4.35 -0.35", "B 2.54 -1.48 -0.04", "B 3.76 0.71 -0.28", "B 2.52 2.93 -0.64", "N -3.78 -2.19 0.39", "B -3.75 0.70 0.30", "N -2.64 -0.04 0.81", "N -3.70 2.13 0.00", "B -1.27 -3.63 0.61", "B -2.58 -1.48 0.76", "N -1.39 -2.25 1.00", "H -0.56 -1.77 1.30", "H -1.80 0.45 1.06", "H -1.48 1.73 -1.69", "H 1.27 1.43 -1.44", "H 1.67 0.40 -0.04", "H 0.47 -1.71 -0.17"]}, "run_times": ["r²SCAN+rVV10 relaxations of the perfect sheet's unit in VASP, at eight lattice constants (2 atoms): 412 s on 8 vCPUs (AMD EPYC).", "r²SCAN+rVV10 relaxation in VASP, with any trials of other spin states, 6 runs (74 to 76 atoms): 280 to 3,410 s each on 16 vCPUs (AMD EPYC, Intel Xeon).", "r²SCAN+rVV10 relaxation in VASP, with any trials of other spin states (2 atoms): 159 s on 8 vCPUs (Intel Xeon).", "a search for resting places and paths, by the learned potential PET-MAD-S 1.6 (76 atoms): 1,190 s on 8 vCPUs (AMD EPYC).", "r²SCAN+rVV10 relaxation of one image across its path, in VASP, 46 runs (76 atoms): 172 to 814 s each on 16 vCPUs (AMD EPYC, Intel Xeon).", "r²SCAN+rVV10 search for a saddle in VASP, with the guest's vibrations and any trials of other spin states there, 2 runs (76 atoms): 908 to 1,372 s each on 16 vCPUs (AMD EPYC).", "single points in VASP, with any trials of other spin states, by r²SCAN+rVV10, rev-vdW-DF2, RPBE+D3(0), 3 runs (74 to 76 atoms): 448 to 569 s each on 16 vCPUs (AMD EPYC, Intel Xeon).", "single points in VASP, with any trials of other spin states, by r²SCAN+rVV10, HSE06+D3(BJ), 3 runs (74 to 76 atoms): 251 to 295 s each on 32 vCPUs (AMD EPYC, Intel Xeon).", "single points in VASP, with any trials of other spin states, by r²SCAN+rVV10 (74 atoms): 191 s on 16 vCPUs (Intel Xeon).", "the guest's vibrations by finite differences, in r²SCAN+rVV10, in VASP (2 atoms): 469 s on 8 vCPUs (AMD EPYC).", "single points in VASP, with any trials of other spin states, by r²SCAN+rVV10, rev-vdW-DF2, RPBE+D3(0) (2 atoms): 189 s on 8 vCPUs (AMD EPYC).", "single points in VASP, with any trials of other spin states, by r²SCAN+rVV10, HSE06+D3(BJ) (2 atoms): 150 s on 8 vCPUs (AMD EPYC).", "single points in VASP, with any trials of other spin states, by r²SCAN+rVV10 (2 atoms): 62 s on 8 vCPUs (AMD EPYC)."]}